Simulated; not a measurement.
{"series": "A film of tetragonal (P4mm) BaTiO₃ (001), 17 cation planes thick, ending in TiO₂, at the polar bulk's lattice, between two like electrodes", "what_changes": "both electrodes", "about": "These values are gathered from the members' own records, and the series may have further members that aren't given here. A pair of members is compared in the methods that have both. The methods disagree on it if two put it in opposite orders, each by more than any stated margin, and it's otherwise too close to tell if one is within that margin. Signs are counted likewise. A percentage is null where the mean size is within the margin. Agreement between methods doesn't show that they're right.", "quantities": [{"quantity": "the upward polarisation in the film's middle, as a share of the bulk's at the same strain, after relaxing from the upward state", "methods_and_checks": ["Each is a shorted, periodic stack at 0 K, relaxed in r²SCAN+rVV10 in VASP from one domain, with interfaces that the learned potential PET-MAD proposed. The other methods are single points on that structure. The electrodes are strained onto the film, by amounts and in cells that can differ between members. An alloy is one ordered arrangement. A stack with an electrode of pure Fe, Co or Ni has collinear spin, and any other has no spin, even if it's magnetic. The barriers' changes on switching also miss our mark. Eight are a mean of 0.7 eV (130%) from measured ones, which is worse than guessing no change. SrRuO₃'s screening length on BaTiO₃ is 2.1 and 3.4 times two measured ones. An electrode twice as thick moved two stacks' changes by 0.05 eV (14 and 10%). Faces of nearly the same energy can have very different barriers, and the search can miss a lower one. Between HfO₂, Hf₀.₅Zr₀.₅O₂ and ZrO₂ on one electrode, beyond the usual shift between those films, 30% of the barriers differed by over 0.25 eV (14% of their mean), and the worst by 2.5 eV, which can reverse the change on switching. So such a difference may come from the face that was found, and not from the film or electrode."], "members": [{"member": "Ag(001)", "note": "Its cell has 16 Å², with an electrode strained by up to 3%. Polarised upwards: Its polar displacements reverse part of the way across, and point inwards on both sides, so its polarisation and field are only means over two opposed domains. It has doubts on a rough line-up. "}, {"member": "Al(001)", "note": "Its cell has 16 Å², with an electrode strained by up to 0%. It has doubts on the k-mesh. "}, {"member": "Au(001)", "note": "Its cell has 16 Å², with an electrode strained by up to 4%. Polarised upwards: Its polar displacements reverse part of the way across, and point inwards on both sides, so its polarisation and field are only means over two opposed domains. It has doubts on the k-mesh. "}, {"member": "Co-ended CoAl(001)", "note": "Its cell has 16 Å², with an electrode strained by up to 0%. ", "r²SCAN+rVV10": 0.83}, {"member": "Cr(001)", "note": "Its cell has 16 Å², with an electrode strained by up to 1%. It has doubts on the k-mesh and spin. "}, {"member": "Fe(001)", "note": "Its cell has 16 Å², with an electrode strained by up to 2%. It has doubts on the k-mesh and a barrier that electrons in the film probably pin. "}, {"member": "Ir(001)", "note": "Its cell has 16 Å², with an electrode strained by up to 3%. It has doubts on the k-mesh. "}, {"member": "Ir-ended IrAl(001)", "note": "Its cell has 16 Å², with an electrode strained by up to 6%. It has doubts on the k-mesh. "}, {"member": "LaO-ended LaNiO₃(001)", "note": "Its cell has 16 Å², with an electrode strained by up to 4%. It has doubts on the k-mesh and a barrier that electrons in the film probably pin. "}, {"member": "Ni-ended NiAl(001)", "note": "Its cell has 16 Å², with an electrode strained by up to 2%. It has doubts on the k-mesh. "}, {"member": "Pd(001)", "note": "Its cell has 16 Å², with an electrode strained by up to 2%. It has doubts on the k-mesh. "}, {"member": "Pt(001)", "note": "Its cell has 16 Å², with an electrode strained by up to 1%. It has doubts on the k-mesh. "}, {"member": "Rh(001)", "note": "Its cell has 16 Å², with an electrode strained by up to 4%. It has doubts on the k-mesh. "}, {"member": "Rh-ended RhAl(001)", "note": "Its cell has 16 Å², with an electrode strained by up to 6%. It has doubts on the k-mesh. "}, {"member": "Ru-ended RuAl(001)", "note": "Its cell has 16 Å², with an electrode strained by up to 6%. It has doubts on the k-mesh and spin. "}, {"member": "SrO-ended SrIrO₃(001)", "note": "Its cell has 16 Å², with an electrode strained by up to 0%. It has doubts on spin and a band edge that may pin a lower method.", "r²SCAN+rVV10": 0.75}, {"member": "SrO-ended SrMoO₃(001)", "note": "Its cell has 16 Å², with an electrode strained by up to 0%. It has doubts on the k-mesh and spin. "}, {"member": "SrO-ended SrRuO₃(001)", "note": "Its cell has 16 Å², with an electrode strained by up to 1%. It has doubts on spin and a band edge that may pin a lower method.", "r²SCAN+rVV10": 0.62}, {"member": "SrO-ended SrVO₃(001)", "note": "Its cell has 16 Å², with an electrode strained by up to 4%. It has doubts on the k-mesh and spin. ", "r²SCAN+rVV10": 0.75}, {"member": "TiC(001)", "note": "Its cell has 16 Å², with an electrode strained by up to 8%. It has doubts on the k-mesh. "}, {"member": "TiN(001)", "note": "Its cell has 16 Å², with an electrode strained by up to 6%. It has doubts on the k-mesh and a barrier that electrons in the film probably pin. "}, {"member": "V(001)", "note": "Its cell has 16 Å², with an electrode strained by up to 6%. It has doubts on the k-mesh and a barrier that electrons in the film probably pin. "}, {"member": "VN(001)", "note": "Its cell has 16 Å², with an electrode strained by up to 3%. It has doubts on the k-mesh. ", "r²SCAN+rVV10": 0.92}]}, {"quantity": "the electron barrier with the polarisation pointing away from the electrode, where HSE06 was also run in the whole stack, in eV"}, {"quantity": "the electron barrier with the polarisation pointing towards the electrode, where HSE06 was also run in the whole stack, in eV"}, {"quantity": "the electron barrier at the top electrode, with the polarisation pointing towards it, with HSE06's band edges, in eV", "methods_and_checks": ["Each is a shorted, periodic stack at 0 K, relaxed in r²SCAN+rVV10 in VASP from one domain, with interfaces that the learned potential PET-MAD proposed. The other methods are single points on that structure. The electrodes are strained onto the film, by amounts and in cells that can differ between members. An alloy is one ordered arrangement. A stack with an electrode of pure Fe, Co or Ni has collinear spin, and any other has no spin, even if it's magnetic. A barrier is the distance from the Fermi level to the film's band edge, extrapolated to its outermost cations along the straight line of the electrostatic potential at its middle's atoms, whose slope is the field. In a polar (001) fluorite that line is fitted with a tail from each face, which falls to 31% a plane, so its field is the one that the middle would have without the faces' distortions. The values with HSE06's edges are r²SCAN+rVV10's, moved by HSE06's shift of the edge in the film's bulk, so for one bulk their changes are r²SCAN+rVV10's own. These ideal interfaces miss our marks against measured ones, which are rough, oxidised and full of defects. Our 52 barriers with HSE06's edges are a mean of 0.6 eV (28%) off, counting three that we couldn't calculate as wholly wrong, and their changes between electrodes 0.47 eV (94%), with 71% of signs right. In GaN the Fermi level always came out too near the valence band, by up to 1.2 eV. In our own tests, HSE06 in the whole stack differed from its edges alone by a mean of 0.15 eV, and by up to 0.7 (25%). An electrode twice as thick moved two stacks' barriers by up to 0.07 eV (3%), and Quantum ESPRESSO matched VASP's PBEsol barriers to a mean of 0.01 eV (under 1%). Faces of nearly the same energy can have very different barriers, and the search can miss a lower one. Between HfO₂, Hf₀.₅Zr₀.₅O₂ and ZrO₂ on one electrode, beyond the usual shift between those films, 30% of the barriers differed by over 0.25 eV (14% of their mean), and the worst by 2.5 eV, which can reverse the change on switching. So such a difference may come from the face that was found, and not from the film or electrode."]}, {"quantity": "the electron barrier at the top electrode, with the polarisation pointing towards it, in eV", "methods_and_checks": ["Each is a shorted, periodic stack at 0 K, relaxed in r²SCAN+rVV10 in VASP from one domain, with interfaces that the learned potential PET-MAD proposed. The other methods are single points on that structure. The electrodes are strained onto the film, by amounts and in cells that can differ between members. An alloy is one ordered arrangement. A stack with an electrode of pure Fe, Co or Ni has collinear spin, and any other has no spin, even if it's magnetic. A barrier is the distance from the Fermi level to the film's band edge, extrapolated to its outermost cations along the straight line of the electrostatic potential at its middle's atoms, whose slope is the field. In a polar (001) fluorite that line is fitted with a tail from each face, which falls to 31% a plane, so its field is the one that the middle would have without the faces' distortions. These ideal interfaces miss our marks against measured ones, which are rough, oxidised and full of defects. Our 52 barriers with HSE06's edges are a mean of 0.6 eV (28%) off, counting three that we couldn't calculate as wholly wrong, and their changes between electrodes 0.47 eV (94%), with 71% of signs right. In GaN the Fermi level always came out too near the valence band, by up to 1.2 eV. In our own tests, HSE06 in the whole stack differed from its edges alone by a mean of 0.15 eV, and by up to 0.7 (25%). An electrode twice as thick moved two stacks' barriers by up to 0.07 eV (3%), and Quantum ESPRESSO matched VASP's PBEsol barriers to a mean of 0.01 eV (under 1%). Faces of nearly the same energy can have very different barriers, and the search can miss a lower one. Between HfO₂, Hf₀.₅Zr₀.₅O₂ and ZrO₂ on one electrode, beyond the usual shift between those films, 30% of the barriers differed by over 0.25 eV (14% of their mean), and the worst by 2.5 eV, which can reverse the change on switching. So such a difference may come from the face that was found, and not from the film or electrode."], "members": [{"member": "Al(001)", "note": "Its cell has 16 Å², with an electrode strained by up to 0%. It has doubts on the k-mesh. ", "r²SCAN+rVV10": -0.21, "PBEsol": -0.23, "LDA": -0.24, "RPBE": -0.22}, {"member": "Co-ended CoAl(001)", "note": "Its cell has 16 Å², with an electrode strained by up to 0%. ", "r²SCAN+rVV10": -0.06}, {"member": "Cr(001)", "note": "Its cell has 16 Å², with an electrode strained by up to 1%. It has doubts on the k-mesh and spin. "}, {"member": "Fe(001)", "note": "Its cell has 16 Å², with an electrode strained by up to 2%. It has doubts on the k-mesh and a barrier that electrons in the film probably pin. ", "PBEsol": -0.22, "LDA": -0.22, "RPBE": -0.21}, {"member": "Ir(001)", "note": "Its cell has 16 Å², with an electrode strained by up to 3%. It has doubts on the k-mesh. ", "r²SCAN+rVV10": -0.32, "PBEsol": -0.32, "LDA": -0.32, "TASK": -0.32}, {"member": "Ir-ended IrAl(001)", "note": "Its cell has 16 Å², with an electrode strained by up to 6%. It has doubts on the k-mesh. ", "r²SCAN+rVV10": -0.24, "RPBE": -0.24, "TASK": -0.24}, {"member": "LaO-ended LaNiO₃(001)", "note": "Its cell has 16 Å², with an electrode strained by up to 4%. It has doubts on the k-mesh and a barrier that electrons in the film probably pin. ", "PBEsol": -0.36, "LDA": -0.36, "RPBE": -0.34}, {"member": "Ni-ended NiAl(001)", "note": "Its cell has 16 Å², with an electrode strained by up to 2%. It has doubts on the k-mesh. "}, {"member": "Pd(001)", "note": "Its cell has 16 Å², with an electrode strained by up to 2%. It has doubts on the k-mesh. "}, {"member": "Pt(001)", "note": "Its cell has 16 Å², with an electrode strained by up to 1%. It has doubts on the k-mesh. "}, {"member": "Rh(001)", "note": "Its cell has 16 Å², with an electrode strained by up to 4%. It has doubts on the k-mesh. "}, {"member": "Rh-ended RhAl(001)", "note": "Its cell has 16 Å², with an electrode strained by up to 6%. It has doubts on the k-mesh. "}, {"member": "Ru-ended RuAl(001)", "note": "Its cell has 16 Å², with an electrode strained by up to 6%. It has doubts on the k-mesh and spin. ", "TASK": -0.01}, {"member": "SrO-ended SrIrO₃(001)", "note": "Its cell has 16 Å², with an electrode strained by up to 0%. It has doubts on spin and a band edge that may pin a lower method.", "PBEsol": 0.21}, {"member": "SrO-ended SrMoO₃(001)", "note": "Its cell has 16 Å², with an electrode strained by up to 0%. It has doubts on the k-mesh and spin. ", "PBEsol": -0.32, "TASK": -0.32}, {"member": "SrO-ended SrRuO₃(001)", "note": "Its cell has 16 Å², with an electrode strained by up to 1%. It has doubts on spin and a band edge that may pin a lower method.", "r²SCAN+rVV10": 0.39, "RPBE": 0.23}, {"member": "SrO-ended SrVO₃(001)", "note": "Its cell has 16 Å², with an electrode strained by up to 4%. It has doubts on the k-mesh and spin. ", "r²SCAN+rVV10": -0.24, "PBEsol": -0.24, "LDA": -0.24, "RPBE": -0.23}, {"member": "TiC(001)", "note": "Its cell has 16 Å², with an electrode strained by up to 8%. It has doubts on the k-mesh. "}, {"member": "TiN(001)", "note": "Its cell has 16 Å², with an electrode strained by up to 6%. It has doubts on the k-mesh and a barrier that electrons in the film probably pin. "}, {"member": "V(001)", "note": "Its cell has 16 Å², with an electrode strained by up to 6%. It has doubts on the k-mesh and a barrier that electrons in the film probably pin. ", "PBEsol": -0.22, "LDA": -0.22, "RPBE": -0.21}, {"member": "VN(001)", "note": "Its cell has 16 Å², with an electrode strained by up to 3%. It has doubts on the k-mesh. ", "r²SCAN+rVV10": -0.21, "PBEsol": -0.23, "LDA": -0.24, "RPBE": -0.22}]}, {"quantity": "the electron barrier at the top electrode, with the polarisation pointing away from it, with HSE06's band edges, in eV"}, {"quantity": "the electron barrier at the top electrode, with the polarisation pointing away from it, in eV"}, {"quantity": "the top electrode's electron barrier with the polarisation pointing away from it, less that with it pointing towards it, in eV"}, {"quantity": "the top electrode's effective screening length, in Å", "methods_and_checks": ["Each is a shorted, periodic stack at 0 K, relaxed in r²SCAN+rVV10 in VASP from one domain, with interfaces that the learned potential PET-MAD proposed. The other methods are single points on that structure. The electrodes are strained onto the film, by amounts and in cells that can differ between members. An alloy is one ordered arrangement. A stack with an electrode of pure Fe, Co or Ni has collinear spin, and any other has no spin, even if it's magnetic. A barrier is the distance from the Fermi level to the film's band edge, extrapolated to its outermost cations along the straight line of the electrostatic potential at its middle's atoms, whose slope is the field. In a polar (001) fluorite that line is fitted with a tail from each face, which falls to 31% a plane, so its field is the one that the middle would have without the faces' distortions. The effective screening length is ε₀ times the barrier's change on switching, over the displacement field's. A cubic electrode on a perovskite starts from one registry in both polarities, and otherwise each polarity has its own lowest interfaces. A change in their bonding can outweigh the imperfect screening, and reverse the sign. The barriers' changes on switching also miss our mark. Eight are a mean of 0.7 eV (130%) from measured ones, which is worse than guessing no change. SrRuO₃'s screening length on BaTiO₃ is 2.1 and 3.4 times two measured ones. An electrode twice as thick moved two stacks' changes by 0.05 eV (14 and 10%). Faces of nearly the same energy can have very different barriers, and the search can miss a lower one. Between HfO₂, Hf₀.₅Zr₀.₅O₂ and ZrO₂ on one electrode, beyond the usual shift between those films, 30% of the barriers differed by over 0.25 eV (14% of their mean), and the worst by 2.5 eV, which can reverse the change on switching. So such a difference may come from the face that was found, and not from the film or electrode."]}, {"quantity": "the field along the polarisation, in MV/cm", "methods_and_checks": ["Each is a shorted, periodic stack at 0 K, relaxed in r²SCAN+rVV10 in VASP from one domain, with interfaces that the learned potential PET-MAD proposed. The other methods are single points on that structure. The electrodes are strained onto the film, by amounts and in cells that can differ between members. An alloy is one ordered arrangement. A stack with an electrode of pure Fe, Co or Ni has collinear spin, and any other has no spin, even if it's magnetic. A barrier is the distance from the Fermi level to the film's band edge, extrapolated to its outermost cations along the straight line of the electrostatic potential at its middle's atoms, whose slope is the field. In a polar (001) fluorite that line is fitted with a tail from each face, which falls to 31% a plane, so its field is the one that the middle would have without the faces' distortions. A cubic electrode on a perovskite starts from one registry in both polarities, and otherwise each polarity has its own lowest interfaces. A change in their bonding can outweigh the imperfect screening, and reverse the sign. The barriers' changes on switching also miss our mark. Eight are a mean of 0.7 eV (130%) from measured ones, which is worse than guessing no change. SrRuO₃'s screening length on BaTiO₃ is 2.1 and 3.4 times two measured ones. An electrode twice as thick moved two stacks' changes by 0.05 eV (14 and 10%). Faces of nearly the same energy can have very different barriers, and the search can miss a lower one. Between HfO₂, Hf₀.₅Zr₀.₅O₂ and ZrO₂ on one electrode, beyond the usual shift between those films, 30% of the barriers differed by over 0.25 eV (14% of their mean), and the worst by 2.5 eV, which can reverse the change on switching. So such a difference may come from the face that was found, and not from the film or electrode."]}]}